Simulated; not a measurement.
{"material": "amorphous SrZrO₃ on GaN", "family": "amorphous insulators on GaN and silicon carbide", "design": {"channel": "GaN", "host": "Sr", "guest": "Zr", "share": 0.5, "nitrogen": 0}, "what": "one cell of amorphous SrZrO₃", "formula": "Sr20Zr20O60", "method": "Quenched from the melt with the learned potential PET-MAD, which also gave the vibrations, and relaxed with its cell in r²SCAN (our DFT code). The gap with vibrations is from one snapshot, so its difference from the gap at rest is noisy. A gap is at Γ. It passes over one filled level for every 20 anions, and up to as many empty ones that are spread over fewer than ten atoms. The optical permittivity is from r²SCAN in VASP.", "check_against_measurements": {"summary": "Barriers for holes were compared with 18 photoemission values from three groups, mostly of simple oxides on GaN. A change of insulator within one group's values was 0.63 eV off, against 1.03 eV for predicting no change, but among the metal oxides alone it was hardly better than predicting no change. Barriers for electrons failed the same check (1.6 eV off, no better than no change), and oxynitrides, the interface's own dipole and the other properties are unchecked.", "properties": {"barrier for holes": {"bar": "missed, with an error in a change of 0.63 eV, where 0.5 was allowed and predicting no change gives 1.03", "least_change_taken_as_resolved": "0.65 eV"}}, "failed": {"barrier for electrons": "an error in a change of 1.63 eV, against a bar of 0.50 and 1.60 for predicting no change"}}, "known_limit": "Against 12 measured cases on GaN and SiC, ten of this method's conduction edges were within about 0.8 eV, as often high as low. MgO's was about 3 eV too low, and that of an oxide of Al and Ti 1.5 eV too high. So a change in the barrier for electrons between insulators was no better than predicting none.", "caveats": ["By our own rule, a cell is partly crystallised if its cations' strongest Bragg peak is over half a perfect crystal's. Glassy ones have 0.15 to 0.4 of it, and some lie between.", "The hybrid's gaps of these glasses can miss those of real films by about 2 eV either way. Silica's is 9.9 eV against a measured 8.9 (Afanas'ev and Stesmans, 2000), and MgO's barriers on GaN are 2.3 eV for holes and 0.1 for electrons, against a measured 1.2 and 2.8 (Supardan and colleagues, 2019)."], "quench_ps": 13.8, "partly_crystallised": false, "density_g_cm3": 4.586, "optical_permittivity_zz": 3.5, "gap_ev": {"r2scan": 4.103, "hse06": 5.108, "dielectric_dependent_pbe0": 6.163, "dielectric_dependent_pbe0_with_vibrations": 5.641}, "cations": {"Sr": {"anions_around": 6.15, "median_bond_angstrom": 2.545}, "Zr": {"anions_around": 5.6, "median_bond_angstrom": 2.079}}, "largest_force_left_ev_angstrom": 0.041, "structure_from_learned_potential": {"lattice_angstrom": [[11.865, 0.0, 0.0], [0.0, 11.865, 0.0], [0.0, 0.0, 11.865]], "sites_fractional": [["O", 0.0641, 0.096, 0.0596], ["Sr", 0.4627, 0.2317, 0.7792], ["Sr", 0.1814, 0.9125, 0.4358], ["O", 0.3278, 0.6024, 0.8407], ["Sr", 0.4793, 0.3369, 0.0944], ["O", 0.3342, 0.1916, 0.1031], ["Zr", 0.4045, 0.0093, 0.2832], ["Sr", 0.6599, 0.5433, 0.6407], ["O", 0.7814, 0.9342, 0.9318], ["Zr", 0.1604, 0.86, 0.0668], ["Zr", 0.7685, 0.8111, 0.5524], ["O", 0.6357, 0.2023, 0.0489], ["O", 0.854, 0.1446, 0.9166], ["O", 0.2734, 0.7448, 0.1379], ["O", 0.2796, 0.1172, 0.8115], ["Sr", 0.9637, 0.6726, 0.0917], ["O", 0.5971, 0.4002, 0.9355], ["O", 0.0585, 0.399, 0.9402], ["Sr", 0.6734, 0.1381, 0.2356], ["O", 0.6648, 0.325, 0.538], ["O", 0.5096, 0.1046, 0.3796], ["Sr", 0.4814, 0.9718, 0.5721], ["O", 0.8377, 0.1249, 0.6621], ["O", 0.7951, 0.7565, 0.3866], ["O", 0.347, 0.8442, 0.7463], ["O", 0.456, 0.1724, 0.5915], ["O", 0.274, 0.9966, 0.5873], ["O", 0.6795, 0.2132, 0.7817], ["O", 0.4923, 0.7931, 0.0147], ["Zr", 0.5154, 0.2611, 0.4617], ["Zr", 0.9392, 0.466, 0.8415], ["Zr", 0.4351, 0.6864, 0.1343], ["O", 0.5182, 0.9989, 0.1633], ["O", 0.6042, 0.7812, 0.5797], ["O", 0.3746, 0.3304, 0.4243], ["O", 0.7815, 0.4239, 0.7595], ["Zr", 0.744, 0.3893, 0.3736], ["O", 0.9848, 0.8431, 0.5292], ["Sr", 0.7054, 0.5692, 0.9819], ["Zr", 0.7215, 0.6452, 0.2897], ["O", 0.9647, 0.3185, 0.7192], ["O", 0.3939, 0.8789, 0.3843], ["O", 0.2664, 0.9745, 0.1427], ["Zr", 0.941, 0.003, 0.595], ["Sr", 0.9161, 0.905, 0.3266], ["O", 0.0812, 0.8122, 0.2276], ["Zr", 0.7412, 0.039, 0.7973], ["Zr", 0.032, 0.6834, 0.574], ["Sr", 0.5347, 0.7985, 0.8059], ["O", 0.873, 0.3519, 0.5073], ["Zr", 0.2342, 0.7369, 0.829], ["Zr", 0.0148, 0.4185, 0.5804], ["O", 0.8297, 0.2729, 0.2809], ["Sr", 0.2207, 0.4245, 0.3462], ["O", 0.1382, 0.7027, 0.9676], ["O", 0.4923, 0.4269, 0.7007], ["Zr", 0.7882, 0.2875, 0.6582], ["Zr", 0.1955, 0.1451, 0.1702], ["O", 0.8588, 0.6843, 0.6244], ["O", 0.8342, 0.3998, 0.9853], ["O", 0.8939, 0.6138, 0.9076], ["O", 0.1682, 0.7095, 0.4469], ["Zr", 0.4665, 0.4927, 0.847], ["Sr", 0.9535, 0.3846, 0.1472], ["O", 0.2519, 0.0935, 0.3279], ["O", 0.3393, 0.6036, 0.2924], ["Sr", 0.2609, 0.1849, 0.5211], ["O", 0.8118, 0.9082, 0.7009], ["Sr", 0.2274, 0.4981, 0.9978], ["Sr", 0.6624, 0.8712, 0.0978], ["Zr", 0.7205, 0.2852, 0.9358], ["Sr", 0.0708, 0.2011, 0.8603], ["Sr", 0.4667, 0.6859, 0.4304], ["Sr", 0.4008, 0.0155, 0.99], ["O", 0.3681, 0.3695, 0.9154], ["O", 0.9913, 0.873, 0.0157], ["O", 0.1163, 0.7611, 0.7123], ["O", 0.8237, 0.0047, 0.1706], ["Sr", 0.9899, 0.2233, 0.382], ["O", 0.5935, 0.6135, 0.8222], ["O", 0.1051, 0.5515, 0.2029], ["Zr", 0.2243, 0.9794, 0.744], ["O", 0.7704, 0.7036, 0.1345], ["O", 0.4463, 0.5438, 0.0585], ["O", 0.0171, 0.5477, 0.4739], ["O", 0.0316, 0.0551, 0.4652], ["Sr", 0.9315, 0.793, 0.8233], ["O", 0.8096, 0.5022, 0.2552], ["O", 0.6035, 0.3182, 0.3135], ["O", 0.1168, 0.283, 0.2314], ["O", 0.1265, 0.329, 0.5013], ["Zr", 0.1848, 0.6774, 0.278], ["O", 0.032, 0.5408, 0.7029], ["O", 0.6558, 0.5463, 0.4198], ["Zr", 0.9051, 0.0202, 0.0289], ["O", 0.8013, 0.9672, 0.4852], ["O", 0.054, 0.0144, 0.732], ["O", 0.5801, 0.0014, 0.7871], ["O", 0.2262, 0.9011, 0.9135], ["O", 0.5634, 0.7083, 0.2484]]}, "structure_after_r2scan": {"lattice_angstrom": [[11.619, -0.254, 0.099], [-0.254, 12.453, 0.184], [0.099, 0.184, 11.362]], "sites_fractional": [["O", 0.0674, 0.1042, 0.0484], ["Sr", 0.4472, 0.2552, 0.7836], ["Sr", 0.1787, 0.9171, 0.4251], ["O", 0.34, 0.6239, 0.8381], ["Sr", 0.4751, 0.3304, 0.1002], ["O", 0.3488, 0.1715, 0.0834], ["Zr", 0.4087, 0.0122, 0.2844], ["Sr", 0.6679, 0.5429, 0.642], ["O", 0.7869, 0.9345, 0.9316], ["Zr", 0.163, 0.8466, 0.0863], ["Zr", 0.7638, 0.806, 0.5566], ["O", 0.6212, 0.2007, 0.0364], ["O", 0.8497, 0.1428, 0.9121], ["O", 0.2703, 0.7412, 0.1717], ["O", 0.2595, 0.1293, 0.7966], ["Sr", 0.9578, 0.6609, 0.1085], ["O", 0.59, 0.3952, 0.9296], ["O", 0.061, 0.4047, 0.929], ["Sr", 0.6819, 0.1392, 0.2242], ["O", 0.6749, 0.3089, 0.5219], ["O", 0.5229, 0.103, 0.3783], ["Sr", 0.4716, 0.984, 0.5893], ["O", 0.8428, 0.126, 0.6454], ["O", 0.7929, 0.7475, 0.3893], ["O", 0.3522, 0.8603, 0.746], ["O", 0.4502, 0.1766, 0.5965], ["O", 0.2591, 0.0019, 0.5882], ["O", 0.6781, 0.2084, 0.7678], ["O", 0.4839, 0.7852, 0.0269], ["Zr", 0.5207, 0.2497, 0.4516], ["Zr", 0.9379, 0.4675, 0.8337], ["Zr", 0.4273, 0.6785, 0.1537], ["O", 0.5255, 0.9947, 0.161], ["O", 0.5984, 0.7675, 0.5905], ["O", 0.3806, 0.3116, 0.4065], ["O", 0.7819, 0.4118, 0.7505], ["Zr", 0.7476, 0.3894, 0.3536], ["O", 0.9861, 0.845, 0.5296], ["Sr", 0.7093, 0.551, 0.0018], ["Zr", 0.7108, 0.6405, 0.2965], ["O", 0.9746, 0.3282, 0.6997], ["O", 0.3961, 0.894, 0.3998], ["O", 0.2594, 0.9678, 0.1589], ["Zr", 0.9339, 0.9986, 0.5859], ["Sr", 0.9125, 0.8967, 0.3148], ["O", 0.0717, 0.7852, 0.2494], ["Zr", 0.7418, 0.0411, 0.7969], ["Zr", 0.0373, 0.6943, 0.5805], ["Sr", 0.5394, 0.7877, 0.8095], ["O", 0.8835, 0.3685, 0.4868], ["Zr", 0.242, 0.7502, 0.8336], ["Zr", 0.0259, 0.4352, 0.557], ["O", 0.8391, 0.2775, 0.2674], ["Sr", 0.249, 0.4134, 0.3154], ["O", 0.1441, 0.7071, 0.9803], ["O", 0.4855, 0.4436, 0.6993], ["Zr", 0.7989, 0.284, 0.6441], ["Zr", 0.2038, 0.1389, 0.1607], ["O", 0.8568, 0.6891, 0.6362], ["O", 0.8337, 0.3897, 0.9784], ["O", 0.9001, 0.6033, 0.9115], ["O", 0.1923, 0.7275, 0.4771], ["Zr", 0.4631, 0.5028, 0.8519], ["Sr", 0.968, 0.3828, 0.1342], ["O", 0.262, 0.1, 0.3281], ["O", 0.3263, 0.5987, 0.3218], ["Sr", 0.253, 0.1873, 0.525], ["O", 0.8017, 0.9085, 0.7014], ["Sr", 0.2199, 0.5132, 0.9995], ["Sr", 0.662, 0.8664, 0.1038], ["Zr", 0.7135, 0.2853, 0.922], ["Sr", 0.073, 0.2167, 0.8545], ["Sr", 0.4241, 0.7109, 0.4647], ["Sr", 0.4188, 0.006, 0.9807], ["O", 0.3515, 0.3858, 0.9184], ["O", 0.9926, 0.8746, 0.0409], ["O", 0.1111, 0.7655, 0.7255], ["O", 0.8241, 0.0099, 0.1701], ["Sr", 0.9958, 0.2254, 0.3758], ["O", 0.603, 0.6119, 0.8363], ["O", 0.1055, 0.5399, 0.2017], ["Zr", 0.2091, 0.9853, 0.7521], ["O", 0.7603, 0.7047, 0.1336], ["O", 0.4368, 0.539, 0.0794], ["O", 0.0424, 0.5735, 0.4509], ["O", 0.0269, 0.0539, 0.4481], ["Sr", 0.9214, 0.7951, 0.835], ["O", 0.8019, 0.5077, 0.2282], ["O", 0.6055, 0.317, 0.2913], ["O", 0.133, 0.2757, 0.2126], ["O", 0.1358, 0.344, 0.4837], ["Zr", 0.1665, 0.6572, 0.3125], ["O", 0.034, 0.5461, 0.6893], ["O", 0.673, 0.527, 0.4239], ["Zr", 0.9124, 0.0201, 0.0244], ["O", 0.7957, 0.9544, 0.4767], ["O", 0.0371, 0.004, 0.7396], ["O", 0.5782, 0.9944, 0.8041], ["O", 0.2285, 0.9026, 0.9227], ["O", 0.5522, 0.7029, 0.274]]}, "run_times": ["r²SCAN and HSE06 on the channel's crystal in our DFT code (4 atoms): 11 s on 16 vCPUs (Intel Xeon).", "melt, quench and vibrations of the glass with PET-MAD, 6 runs (100 atoms): 1,918 to 2,003 s each on 4 vCPUs (AMD EPYC).", "r²SCAN relaxation of the glass in our DFT code, 6 runs (100 atoms): 253 to 902 s each on 16 vCPUs (AMD EPYC, Intel Xeon).", "levels of the glass in our DFT code, once with HSE06 and twice with dielectric-dependent PBE0, 6 runs (100 atoms): 263 to 706 s each on 16 vCPUs (AMD EPYC, Intel Xeon).", "melt and quench of the insulator on the channel with PET-MAD, 10 runs (282 atoms): 787 to 1,663 s each on 16 vCPUs (AMD EPYC, Intel Xeon).", "r²SCAN relaxation of the stack in our DFT code, 10 runs (372 atoms): 418 to 1,068 s each on 16 vCPUs (AMD EPYC, Intel Xeon)."]}